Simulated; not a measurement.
{"material": "amorphous SiO₂/largely crystalline HfO₂ with an oxide layer of 50% Ag and 50% Ba", "family": "dipole layers between amorphous silica and largely crystalline hafnia", "design": {"dopant": "Ag", "codopant": "Ba", "share": 50}, "added_cations_1e14_per_cm2": {"Ag": 3.63, "Ba": 3.63}, "method": "Learned potentials made this structure. NEP89 quenched the two films, and PET-MAD relaxed them, and then, with every mass set to 25 u, melted the middle of the stack at 5000 K, held it at 3200 K for 4.5 ps, cooled it to 1400 K in 9 ps and then to 100 K, and relaxed it. r²SCAN at 500 eV (PAW, Γ point, dipole correction) then relaxed it for up to 12 steps, towards 0.12 eV/Å. Atoms tagged 0 stayed where the potentials put them, and those tagged 2 moved as one body. The undoped stacks' and crystalline oxides' values were calculated beforehand in the DFT code, with the same PAW files. A threshold shift is the vacuum step of a blank, which is the same stack with a layer of HfO₂, less this stack's.", "check_against_measurements": "This method missed its check: for six elements, differences between mean shifts were 0.32 V off, where 0.25 was allowed and predicting no change gives 0.44. That supports a large change's direction, and not its size. The other quantities are unchecked. No measured shift was compared for Ag. No measured shift was compared for Ba.", "limits": "There is no silicon channel, gate metal or fixed charge, and the layer was put at the interface by hand. The potentials have no explicit long-range electrostatics. PET-MAD's energies favour large dipoles more than r²SCAN's do, so it probably exaggerates differences between layers. The slab's free faces can set its gap. The melt's height is fixed by an assumed volume for each oxide, which the added thickness mostly repeats.", "note": "This is one small glass. Its step scatters from glass to glass by 0.6 to 1.2 V, depending on the layer, so only the mean of many is a prediction. A state's shares are as the DFT code divides it among the atoms, and another division would give other shares.", "zero_of_the_shifts": "The blank only adds HfO₂ to HfO₂, which should shift nothing, yet its vacuum step lies 0.26 ± 0.05 V from that of the stack with no layer, for an unknown cause. So the zero of these shifts is unsure by about that much, and those from the blank were mostly more negative than the measured ones.", "threshold_shift_of_all_cells_V": {"mean": -1.157, "standard_error": 0.089, "cells": 121, "mean_from_the_stack_with_no_layer": -0.899}, "r2SCAN": {"vacuum_step_hafnia_less_silica_eV": -0.587, "slab_gap_eV": 2.824, "highest_filled_state_shares": {"O": 0.55, "Si": 0.01, "Hf": 0.03, "Ag": 0.41, "Ba": 0.0}, "lowest_empty_state_shares": {"O": 0.49, "Si": 0.08, "Hf": 0.03, "Ag": 0.38, "Ba": 0.02}, "threshold_shift_V": -0.972, "largest_force_left_eV_per_angstrom": 1.642, "dopants": {"Ag": {"effective_coordination_number": 3.64, "oxygen_bond_angstrom": 2.34, "share_of_its_oxygens_on_Si": 0.69, "share_of_its_oxygens_on_Hf": 0.31}, "Ba": {"effective_coordination_number": 5.57, "oxygen_bond_angstrom": 2.703, "share_of_its_oxygens_on_Si": 0.45, "share_of_its_oxygens_on_Hf": 0.55}}, "Si_O_Si_bridges": 45, "oxygens_on_one_Si": 6, "O_O_bonds": 0}, "structure_from_the_learned_potentials": {"cell_angstrom": [10.5, 10.5, 29.0], "elements": "O O Si O O O O Si Si O O Si O O O Si O O Si Si Si O O Si O O O Si O O Si Si O O O O O Si Si O O O Si Si O O Si O O Si O O O O O O O O O Si O Si Si O O O O Si Si O O Si O Hf O Hf O Hf Hf O O Hf Hf O O O O Hf O O O O O O O Hf O Hf O Hf O Hf O O Hf O O Hf O O O Hf O Hf O O O O O Hf O O O Hf O O O O Hf Hf O Hf Hf Hf O O O Hf O O O O O Hf Ag Ba O Ba O Ag Ag O O O O Ba Ag Ba", "tags": "01110100010100111001001000001100110001001010111011101010000110101111011111221112112122221122211211111212211122222222111112111212122112122221122211111111111111", "positions_angstrom": [[2.293, 9.936, 7.126], [7.712, 0.42, 10.146], [4.862, 7.571, 13.284], [2.65, 6.422, 10.252], [10.026, 10.475, 7.331], [0.874, 5.756, 12.171], [7.614, 9.796, 6.022], [3.198, 8.731, 6.531], [0.568, 2.601, 8.599], [4.475, 1.102, 12.764], [9.346, 1.275, 5.234], [4.116, 10.371, 11.75], [1.461, 1.271, 8.607], [9.196, 4.045, 5.366], [6.26, 2.733, 11.636], [6.551, 5.718, 9.627], [6.39, 7.168, 12.898], [6.15, 9.936, 8.178], [1.002, 10.329, 8.025], [7.535, 3.673, 11.318], [3.392, 6.002, 7.408], [3.493, 7.612, 7.684], [7.823, 4.976, 12.27], [0.441, 7.893, 5.731], [5.853, 1.203, 6.216], [0.282, 7.858, 7.373], [1.754, 5.787, 7.474], [6.083, 5.442, 6.673], [7.356, 4.3, 9.823], [5.056, 0.13, 10.436], [0.398, 6.431, 8.183], [9.341, 2.633, 6.155], [5.154, 5.64, 10.415], [3.396, 4.144, 11.344], [2.081, 8.043, 5.459], [0.166, 2.857, 7.057], [4.703, 9.292, 6.05], [3.642, 5.149, 10.04], [6.062, 10.117, 6.561], [10.09, 9.16, 5.15], [4.934, 3.696, 13.543], [6.029, 2.026, 8.677], [3.684, 4.583, 12.935], [9.2, 10.286, 5.926], [0.9, 9.442, 9.38], [1.122, 3.757, 9.51], [1.115, 9.813, 10.947], [9.614, 5.577, 7.587], [10.266, 0.307, 11.256], [5.599, 2.271, 13.061], [9.657, 1.99, 9.251], [6.267, 6.156, 8.116], [3.977, 6.195, 13.024], [4.55, 5.86, 6.206], [2.515, 0.051, 11.357], [10.116, 6.56, 5.219], [7.469, 5.895, 5.9], [5.995, 3.833, 6.677], [8.076, 2.392, 7.134], [6.214, 0.542, 9.389], [4.395, 8.885, 12.37], [9.087, 5.544, 6.011], [9.09, 1.247, 10.514], [3.85, 4.76, 8.377], [1.162, 8.341, 11.61], [2.477, 4.21, 13.902], [7.401, 6.839, 10.441], [1.223, 6.769, 11.048], [6.465, 2.39, 7.159], [8.74, 2.537, 11.518], [0.185, 6.726, 9.739], [7.686, 6.644, 12.082], [6.336, 4.348, 20.272], [8.154, 0.227, 19.329], [4.606, 0.535, 21.841], [8.098, 1.797, 23.42], [4.478, 7.27, 17.984], [1.198, 5.805, 19.784], [10.225, 1.016, 16.61], [6.344, 2.948, 23.848], [2.755, 4.47, 20.188], [4.782, 5.85, 19.55], [9.844, 4.382, 22.317], [1.304, 4.829, 17.962], [4.606, 5.784, 21.835], [9.851, 0.506, 23.794], [1.095, 0.54, 21.836], [4.6, 7.044, 23.417], [3.12, 1.75, 19.564], [3.531, 2.7, 16.596], [9.854, 8.197, 23.846], [8.102, 8.513, 22.033], [4.603, 8.511, 22.028], [6.481, 9.7, 20.2], [4.43, 4.549, 18.134], [4.599, 1.797, 23.42], [9.425, 1.746, 19.77], [2.759, 3.267, 18.288], [4.73, 7.856, 14.846], [8.054, 3.363, 19.78], [9.753, 9.709, 20.278], [1.096, 1.797, 23.418], [8.043, 4.126, 17.99], [1.095, 3.264, 22.027], [1.098, 7.048, 23.413], [2.748, 9.819, 20.146], [0.958, 2.092, 18.109], [9.85, 4.558, 17.282], [6.355, 0.506, 23.791], [4.598, 3.258, 22.025], [2.848, 5.755, 23.779], [9.851, 9.634, 22.32], [8.094, 5.79, 21.836], [2.847, 4.378, 22.314], [8.096, 3.263, 22.029], [1.09, 5.788, 21.833], [0.286, 1.042, 14.697], [10.064, 6.996, 19.306], [0.681, 10.071, 18.064], [10.211, 8.152, 17.366], [6.612, 6.805, 19.49], [2.848, 8.195, 23.845], [4.486, 10.036, 18.088], [4.794, 0.603, 19.717], [2.801, 7.02, 19.836], [6.349, 5.755, 23.793], [8.341, 0.82, 17.403], [6.348, 8.196, 23.85], [3.049, 8.553, 18.511], [6.354, 9.63, 22.322], [8.106, 0.539, 21.838], [0.974, 0.738, 19.647], [8.245, 7.615, 20.013], [6.347, 4.382, 22.319], [9.815, 3.063, 16.112], [9.846, 2.948, 23.846], [2.848, 0.505, 23.787], [8.1, 7.044, 23.421], [2.847, 2.946, 23.845], [9.708, 9.428, 15.971], [8.353, 8.742, 18.365], [1.101, 8.514, 22.023], [9.845, 5.756, 23.789], [2.852, 9.63, 22.32], [9.425, 8.577, 14.099], [3.061, 5.981, 15.874], [8.935, 7.566, 12.356], [6.16, 2.721, 16.61], [1.707, 7.771, 17.268], [8.971, 8.543, 10.014], [8.754, 1.381, 14.09], [9.677, 6.372, 16.542], [6.634, 1.8, 14.181], [9.82, 4.444, 20.164], [6.547, 1.702, 19.35], [0.82, 3.352, 12.086], [2.064, 2.156, 15.141], [6.303, 8.586, 16.701]]}, "structure_after_r2SCAN": {"cell_angstrom": [10.5, 10.5, 29.0], "elements": "O O Si O O O O Si Si O O Si O O O Si O O Si Si Si O O Si O O O Si O O Si Si O O O O O Si Si O O O Si Si O O Si O O Si O O O O O O O O O Si O Si Si O O O O Si Si O O Si O Hf O Hf O Hf Hf O O Hf Hf O O O O Hf O O O O O O O Hf O Hf O Hf O Hf O O Hf O O Hf O O O Hf O Hf O O O O O Hf O O O Hf O O O O Hf Hf O Hf Hf Hf O O O Hf O O O O O Hf Ag Ba O Ba O Ag Ag O O O O Ba Ag Ba", "tags": "01110100010100111001001000001100110001001010111011101010000110101111011111221112112122221122211211111212211122222222111112111212122112122221122211111111111111", "positions_angstrom": [[2.293, 9.936, 7.126], [7.675, 0.432, 10.144], [4.77, 7.673, 13.101], [2.633, 6.418, 10.226], [10.026, 10.475, 7.331], [0.906, 5.828, 12.225], [7.614, 9.796, 6.022], [3.198, 8.731, 6.531], [0.568, 2.601, 8.599], [4.235, 1.184, 12.635], [9.346, 1.275, 5.234], [3.996, 10.433, 11.612], [1.461, 1.271, 8.607], [9.196, 4.045, 5.366], [6.213, 2.703, 11.613], [6.499, 5.682, 9.615], [6.313, 7.261, 12.812], [6.15, 9.936, 8.178], [1.002, 10.329, 8.025], [7.466, 3.673, 11.296], [3.392, 6.002, 7.408], [3.493, 7.612, 7.684], [7.692, 4.992, 12.244], [0.441, 7.893, 5.731], [5.853, 1.203, 6.216], [0.282, 7.858, 7.373], [1.754, 5.787, 7.474], [6.083, 5.442, 6.673], [7.327, 4.278, 9.796], [4.987, 0.213, 10.36], [0.398, 6.431, 8.183], [9.341, 2.633, 6.155], [5.117, 5.531, 10.413], [3.281, 4.153, 11.374], [2.081, 8.043, 5.459], [0.166, 2.857, 7.057], [4.703, 9.292, 6.05], [3.581, 5.108, 10.043], [6.062, 10.117, 6.561], [10.09, 9.16, 5.15], [4.858, 3.748, 13.451], [6.029, 2.026, 8.677], [3.597, 4.686, 12.93], [9.2, 10.286, 5.926], [0.838, 9.422, 9.349], [1.121, 3.756, 9.511], [1.039, 9.81, 10.901], [9.614, 5.577, 7.587], [10.195, 0.282, 11.234], [5.421, 2.269, 12.984], [9.652, 1.987, 9.247], [6.267, 6.156, 8.116], [3.918, 6.286, 12.855], [4.55, 5.86, 6.206], [2.411, 0.093, 11.241], [10.116, 6.56, 5.219], [7.469, 5.895, 5.9], [5.995, 3.833, 6.677], [8.076, 2.392, 7.134], [6.199, 0.554, 9.369], [4.322, 8.931, 12.129], [9.087, 5.544, 6.011], [9.055, 1.252, 10.49], [3.85, 4.76, 8.377], [1.157, 8.352, 11.576], [2.476, 4.377, 14.011], [7.307, 6.836, 10.402], [1.219, 6.777, 11.038], [6.465, 2.39, 7.159], [8.698, 2.549, 11.492], [0.173, 6.708, 9.743], [7.596, 6.669, 12.024], [5.687, 5.219, 19.739], [7.549, 1.083, 18.818], [3.926, 1.403, 21.322], [7.418, 2.665, 22.901], [3.86, 8.086, 17.495], [0.524, 6.69, 19.286], [9.713, 2.026, 16.269], [5.664, 3.816, 23.33], [2.1, 5.328, 19.704], [4.203, 6.737, 19.04], [9.164, 5.251, 21.799], [0.705, 5.667, 17.504], [3.925, 6.653, 21.317], [9.17, 1.374, 23.275], [0.414, 1.408, 21.318], [3.92, 7.912, 22.898], [2.391, 2.667, 19.426], [3.647, 2.941, 17.321], [9.173, 9.066, 23.328], [7.421, 9.381, 21.515], [3.922, 9.38, 21.51], [5.79, 10.694, 19.634], [3.742, 5.458, 17.589], [3.918, 2.665, 22.901], [8.903, 2.543, 19.288], [2.238, 4.145, 18.097], [4.542, 8.072, 14.594], [7.42, 4.221, 19.28], [8.92, 10.325, 19.795], [0.415, 2.666, 22.9], [7.452, 5.102, 17.537], [0.414, 4.132, 21.508], [0.417, 7.916, 22.895], [1.952, 10.651, 19.61], [0.55, 2.979, 17.633], [9.262, 5.533, 16.818], [5.674, 1.375, 23.273], [3.917, 4.127, 21.506], [2.167, 6.623, 23.26], [9.17, 10.503, 21.802], [7.413, 6.658, 21.318], [2.166, 5.246, 21.796], [7.415, 4.131, 21.51], [0.409, 6.656, 21.315], [0.284, 1.808, 14.668], [9.398, 7.779, 18.717], [-0.136, 11.027, 17.653], [9.58, 9.105, 16.886], [5.957, 7.74, 19.062], [2.168, 9.063, 23.326], [3.826, 10.732, 17.616], [4.145, 1.626, 18.975], [2.165, 7.848, 19.38], [5.668, 6.623, 23.274], [7.777, 1.716, 16.897], [5.668, 9.065, 23.332], [2.433, 9.343, 18.058], [5.673, 10.498, 21.804], [7.426, 1.408, 21.32], [0.462, 1.67, 19.211], [7.632, 8.495, 19.517], [5.666, 5.25, 21.801], [9.209, 3.968, 15.704], [9.165, 3.817, 23.328], [2.168, 1.374, 23.269], [7.419, 7.913, 22.902], [2.166, 3.815, 23.326], [9.052, 10.17, 15.399], [7.69, 9.57, 17.807], [0.42, 9.383, 21.504], [9.164, 6.624, 23.27], [2.171, 10.499, 21.801], [9.089, 8.914, 13.76], [2.474, 6.789, 15.483], [8.882, 7.544, 12.253], [5.869, 3.6, 16.163], [1.083, 8.732, 16.764], [8.932, 8.496, 9.966], [8.499, 1.376, 13.692], [9.128, 7.276, 15.991], [6.305, 1.658, 14.16], [9.21, 5.294, 19.654], [6.094, 2.63, 18.84], [0.732, 3.418, 12.261], [2.201, 2.509, 15.56], [5.725, 9.667, 16.167]]}, "run_times": ["melt and quench of 2 cells with the learned potential PET-MAD, 64 runs (158 atoms): 1,926 to 5,491 s each on 4 vCPUs (AMD EPYC, Intel Xeon).", "r²SCAN relaxation, 122 runs (158 atoms): 113 to 1,238 s each on 16 vCPUs (AMD EPYC, Intel Xeon).", "HSE06 single point, 3 runs (158 atoms): 436 to 869 s each on 16 vCPUs (AMD EPYC, Intel Xeon)."]}